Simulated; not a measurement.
{"formula": "Co4RhPd", "space_group": "F-43m", "property": "optical response and colour of a metal", "method": {"name": "r²SCAN", "program": "dft", "known_error": "In our tests on 21 metals, its reflectance near 633 nm missed the measured one by 4 percentage points in the median, but by 19 to 28 in copper, TiN and AuAl₂, and in an earlier test by 38 in VN."}, "notes": ["The spectrum is that of independent particles, without local fields or spin–orbit coupling. The free electrons' damping isn't calculated, but taken as 0.1 eV. The transitions between bands are smeared by 0.1 eV, and their lifetimes, which would smooth peaks and dips, are left out.", "A reflectance is a flat surface's at normal incidence, and the colour is that of its mirror reflection in daylight. They and ε are means over polarisations. The film is free-standing and has that mean ε, and the sunlight is AM1.5G. The sphere is far smaller than the wavelength, and a value for a range is a mean over photon energy. The dip is the lowest clear local minimum from 390 to 750 nm, and its place is only rough.", "These are the figures of the magnetic order that is given, and can change much with that order. The plasma energy and colour can be far off if the moments are false.", "The lowest plasmon is taken as the first energy at which ε₁ rises through zero with an ε₂ under 2, or under 5 if that zero is sharp. The strongest peak of energy loss can lie far higher. Over 8 eV ε₁ often grazes zero, so the plasmon can be many eV wide, and another zero could have counted. Its energy hasn't been tested against measurement.", "The remaining notes are on the crystal's structure and ground state.", "r²SCAN puts the magnetic metals Cr, Fe and Co too low in energy beside many of their compounds, so one that has been made can seem unstable, most of all where that element is among its competing phases.", "r²SCAN can give a metal moments that are too large, or that the real one lacks, and can choose the wrong order."], "caution": "The crystal's structure or ground state is in some doubt; see the notes after the results.", "values": {"unscreened_plasma_energy_of_free_electrons_eV": 5.78, "lowest_plasmon_eV": 8.79, "interband_onset_eV": null, "reflectance_percent": {"450 nm": 58, "550 nm": 58, "633 nm": 59, "650 nm": 59}, "permittivity_at_633_nm": {"ε1": -2.0, "ε2": 25}, "dip_in_reflectance": {"wavelength_nm": 480, "reflectance_percent": 57}, "interband_ε2": {"0.5 eV": 74, "0.75 eV": 32, "1 eV": 29, "1.25 eV": 25, "1.5 eV": 24, "2 eV": 24, "3 eV": 20, "5 eV": 5.4}, "plasmonic_quality_−ε1/ε2_at_633_nm": 0.08, "colour_CIELAB": {"L*": 81, "a*": 0, "b*": 0, "C*": 0}, "sunlight_absorbed_by_an_opaque_piece_percent": 35, "daylight_through_a_10_nm_film_percent": 18, "absorption_of_a_small_sphere_in_water_um2_per_um3": {"400 to 700 nm": 12, "700 to 1350 nm": 5.0}, "mean_interband_ε2_from_800_to_2500_nm": 32}, "structure": {"cell": {"a": 6.642}, "sites": [["Co", "16e", 0.6253, 0.6253, 0.6253], ["Rh", "4a", 0, 0, 0], ["Pd", "4c", 0.25, 0.25, 0.25]], "relaxed_in": "r²SCAN", "starting_structure": "a calculated one from the Alexandria database"}, "ground_state": {"method": "r²SCAN", "program": "dft", "energy_above_hull_meV_per_atom": 13, "magnetic_order": "ferromagnetic"}, "notes_on_the_results": {"notes": ["With the transitions between bands, the lowest plasmon lies at 8.79 eV, where the mean ε₁ rises through zero and ε₂, with the free electrons' part, is 1.4.", "The mean ε₂ of the transitions between bands is already over 1 at 0.3 eV, the lowest energy that is looked at, so no onset is given. A clear window, in which it stays under 1 just above the plasmon, is looked for only where the plasmon lies under 5 eV.", "The absorption of a small sphere of it in water has no strong, clear peak between 0.5 and 5 eV, but rises to 79 μm² per μm³ by 5 eV. The sphere's plasmon needs ε₁ near −3.5 and a small ε₂.", "The remaining notes are on the crystal's structure and ground state.", "The ground state leaves out spin–orbit coupling, which is strong on Rh, and can change or remove the moments, and with them the order and any gap."]}, "run_times": {"this_property": ["r²SCAN single point with independent-particle optics (6 atoms, 11×11×11 k-mesh, 113 bands, k·p interpolation between the k-points, spin-polarised): 89 s on 4 vCPUs (Intel Xeon)."]}}